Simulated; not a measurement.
{"material": "amorphous SiO₂/largely crystalline HfO₂ with an oxide layer of 50% Ga and 50% Sc", "family": "dipole layers between amorphous silica and largely crystalline hafnia", "design": {"dopant": "Ga", "codopant": "Sc", "share": 50}, "added_cations_1e14_per_cm2": {"Ga": 3.63, "Sc": 3.63}, "method": "Learned potentials made this structure. NEP89 quenched the two films, and PET-MAD relaxed them, and then, with every mass set to 25 u, melted the middle of the stack at 5000 K, held it at 3200 K for 4.5 ps, cooled it to 1400 K in 9 ps and then to 100 K, and relaxed it. r²SCAN at 500 eV (PAW, Γ point, dipole correction) then relaxed it for up to 12 steps, towards 0.12 eV/Å. Atoms tagged 0 stayed where the potentials put them, and those tagged 2 moved as one body. The undoped stacks' and crystalline oxides' values were calculated beforehand in the DFT code, with the same PAW files. A threshold shift is the vacuum step of a blank, which is the same stack with a layer of HfO₂, less this stack's.", "check_against_measurements": "This method missed its check: for six elements, differences between mean shifts were 0.32 V off, where 0.25 was allowed and predicting no change gives 0.44. That supports a large change's direction, and not its size. The other quantities are unchecked. No measured shift was compared for Ga. Measured with Sc alone, in other stacks: −0.05 V for a whole film of its oxide, with fixed charge taken out (Adachi et al., ECS Transactions 11(4), 157, 2007).", "limits": "There is no silicon channel, gate metal or fixed charge, and the layer was put at the interface by hand. The potentials have no explicit long-range electrostatics. PET-MAD's energies favour large dipoles more than r²SCAN's do, so it probably exaggerates differences between layers. The slab's free faces can set its gap. The melt's height is fixed by an assumed volume for each oxide, which the added thickness mostly repeats.", "note": "This is one small glass. Its step scatters from glass to glass by 0.6 to 1.2 V, depending on the layer, so only the mean of many is a prediction. A state's shares are as the DFT code divides it among the atoms, and another division would give other shares.", "zero_of_the_shifts": "The blank only adds HfO₂ to HfO₂, which should shift nothing, yet its vacuum step lies 0.26 ± 0.05 V from that of the stack with no layer, for an unknown cause. So the zero of these shifts is unsure by about that much, and those from the blank were mostly more negative than the measured ones. This layer's mean shift is negative from the blank and positive from the stack with no layer, so the calculation doesn't show which way it moves a threshold.", "threshold_shift_of_all_cells_V": {"mean": -0.052, "standard_error": 0.061, "cells": 126, "mean_from_the_stack_with_no_layer": 0.207}, "r2SCAN": {"vacuum_step_hafnia_less_silica_eV": -0.759, "slab_gap_eV": 3.973, "highest_filled_state_shares": {"O": 0.95, "Si": 0.0, "Hf": 0.05, "Ga": 0.0, "Sc": 0.01}, "lowest_empty_state_shares": {"O": 0.6, "Si": 0.1, "Hf": 0.04, "Ga": 0.15, "Sc": 0.1}, "threshold_shift_V": -0.812, "largest_force_left_eV_per_angstrom": 0.092, "dopants": {"Ga": {"effective_coordination_number": 4.05, "oxygen_bond_angstrom": 1.859, "share_of_its_oxygens_on_Si": 0.25, "share_of_its_oxygens_on_Hf": 0.75}, "Sc": {"effective_coordination_number": 4.09, "oxygen_bond_angstrom": 2.027, "share_of_its_oxygens_on_Si": 0.29, "share_of_its_oxygens_on_Hf": 0.71}}, "Si_O_Si_bridges": 42, "oxygens_on_one_Si": 12, "O_O_bonds": 0}, "structure_from_the_learned_potentials": {"cell_angstrom": [10.5, 10.5, 29.0], "elements": "O Si Si O O Si Si O O Si O O O O O O Si Si O O O O O Si O O O O O Si O O Si Si Si O O O O O Si O Si O O Si O Si O O O O O O Si Si Si O Si O Si O O O O O Si Si Si O O O O O O O Hf O O Hf Hf O Hf O Hf O O Hf O O O Hf O O Hf O Hf O O Hf O O O O Hf O O O Hf Hf O O O Hf O Hf O Hf O O O Hf O Hf O Hf O O O Hf O O Hf O O Hf O Hf O O O Hf O O O Ga O Ga Sc O Ga O O O Ga Sc O O O O Sc O Sc O", "tags": "01110110100100100000110011110000010110001101001101000110001101001101100012212112121121211212222111121122221221122221211121122112121112212211212211111111111111111111", "positions_angstrom": [[3.617, 1.126, 7.558], [5.459, 9.478, 16.196], [7.644, 2.981, 11.017], [8.122, 1.497, 10.467], [2.63, 7.328, 5.731], [7.473, 8.984, 14.032], [0.929, 9.315, 13.173], [6.095, 4.151, 5.968], [0.117, 0.22, 13.027], [1.507, 3.139, 6.354], [9.418, 0.23, 6.185], [0.314, 5.772, 10.951], [2.141, 4.634, 6.115], [0.182, 6.115, 6.177], [6.154, 3.062, 10.354], [10.441, 2.784, 6.022], [6.279, 2.517, 6.159], [1.749, 6.162, 6.507], [7.219, 9.412, 7.037], [8.988, 1.961, 8.108], [1.625, 8.082, 10.05], [9.758, 2.502, 12.774], [2.459, 2.173, 5.457], [8.832, 9.543, 7.138], [7.222, 1.11, 18.134], [4.379, 8.465, 11.284], [0.015, 1.001, 10.401], [3.665, 7.956, 14.07], [9.32, 8.074, 6.742], [2.61, 7.685, 8.827], [4.846, 8.746, 6.498], [6.202, 2.205, 7.758], [6.778, 5.261, 6.959], [0.186, 1.477, 11.95], [9.443, 6.507, 7.113], [1.146, 8.989, 14.708], [8.441, 6.681, 11.15], [1.699, 2.822, 7.949], [9.465, 6.393, 8.745], [7.808, 2.2, 5.707], [1.091, 7.197, 11.296], [5.94, 6.49, 10.956], [3.26, 8.761, 6.275], [8.724, 4.153, 10.407], [5.09, 1.649, 5.442], [9.194, 1.832, 6.483], [3.087, 1.451, 9.968], [3.359, 8.187, 12.532], [9.324, 9.931, 8.636], [7.107, 8.42, 12.537], [3.969, 6.852, 9.141], [2.619, 8.9, 7.752], [6.53, 4.688, 8.459], [5.472, 0.557, 15.803], [7.099, 6.874, 12.045], [3.077, 2.262, 8.585], [6.088, 8.315, 7.404], [6.265, 6.781, 6.914], [9.276, 5.69, 10.222], [2.388, 9.554, 12.433], [3.602, 1.123, 5.927], [6.877, 5.936, 13.301], [8.343, 5.433, 6.614], [1.749, 6.509, 8.115], [4.315, 1.616, 13.017], [0.199, 8.144, 12.279], [5.746, 3.326, 8.836], [9.219, 0.936, 9.378], [5.089, 7.546, 10.125], [5.972, 8.356, 9.037], [3.092, 10.142, 5.424], [4.138, 3.494, 8.685], [1.575, 2.328, 12.044], [0.404, 7.888, 21.552], [0.453, 9.639, 23.507], [4.324, 9.383, 19.411], [1.819, 9.637, 22.032], [1.711, 8.323, 17.714], [5.832, 6.455, 17.636], [7.068, 2.631, 22.05], [0.364, 8.03, 19.232], [5.656, 0.886, 21.562], [7.897, 6.06, 17.791], [6.427, 2.679, 20.01], [9.66, 4.382, 23.142], [9.125, 7.652, 18.124], [8.512, 9.635, 23.572], [0.38, 4.27, 19.316], [7.092, 6.134, 19.848], [8.179, 4.38, 21.764], [8.483, 2.89, 15.514], [7.068, 6.132, 22.05], [3.254, 9.636, 23.566], [8.514, 6.135, 23.572], [1.819, 2.636, 22.029], [6.818, 4.106, 17.741], [5.523, 7.794, 19.387], [4.22, 1.23, 18.439], [9.519, 5.252, 13.658], [7.071, 9.633, 22.046], [6.333, 9.097, 17.515], [6.913, 9.536, 19.938], [5.698, 2.631, 23.523], [5.652, 4.38, 21.564], [1.818, 6.138, 22.032], [2.934, 7.888, 21.748], [8.143, 5.77, 15.831], [8.182, 7.883, 21.759], [9.658, 7.884, 23.142], [5.629, 4.61, 19.498], [4.447, 6.236, 19.874], [5.654, 7.876, 21.563], [8.512, 2.63, 23.576], [9.66, 0.884, 23.141], [5.698, 6.129, 23.523], [2.434, 7.828, 15.757], [0.402, 4.386, 21.55], [5.789, 0.743, 19.481], [9.247, 4.656, 18.261], [9.212, 0.647, 16.68], [0.455, 2.637, 23.508], [2.871, 2.535, 17.889], [1.642, 9.61, 19.935], [4.401, 4.385, 23.144], [5.697, 9.633, 23.513], [4.845, 2.109, 14.829], [1.005, 6.144, 19.721], [2.936, 0.885, 21.746], [9.699, 9.825, 19.313], [4.401, 7.884, 23.144], [4.163, 4.069, 18.23], [6.168, 8.682, 14.975], [0.449, 0.849, 19.439], [2.932, 4.389, 21.748], [0.454, 6.135, 23.509], [7.677, 4.356, 14.193], [0.407, 0.891, 21.55], [4.402, 0.884, 23.143], [7.768, 0.075, 14.011], [1.713, 2.676, 19.833], [8.185, 0.883, 21.756], [8.318, 2.665, 17.563], [3.255, 2.636, 23.559], [3.255, 6.138, 23.563], [5.83, 3.842, 15.052], [2.898, 9.75, 18.313], [1.359, 4.01, 17.537], [9.535, 6.654, 14.929], [9.18, 1.114, 14.771], [8.825, 8.284, 14.608], [3.201, 1.592, 11.7], [0.698, 6.524, 15.71], [9.711, 2.377, 19.05], [3.217, 5.923, 16.066], [1.635, 4.904, 15.938], [4.926, 4.978, 16.578], [1.483, 3.982, 14.421], [1.743, 0.744, 17.88], [7.356, 3.21, 12.574], [2.447, 6.837, 12.118], [0.483, 4.162, 12.886], [3.884, 9.116, 16.578], [8.239, 9.812, 17.946], [3.435, 2.755, 15.979]]}, "structure_after_r2SCAN": {"cell_angstrom": [10.5, 10.5, 29.0], "elements": "O Si Si O O Si Si O O Si O O O O O O Si Si O O O O O Si O O O O O Si O O Si Si Si O O O O O Si O Si O O Si O Si O O O O O O Si Si Si O Si O Si O O O O O Si Si Si O O O O O O O Hf O O Hf Hf O Hf O Hf O O Hf O O O Hf O O Hf O Hf O O Hf O O O O Hf O O O Hf Hf O O O Hf O Hf O Hf O O O Hf O Hf O Hf O O O Hf O O Hf O O Hf O Hf O O O Hf O O O Ga O Ga Sc O Ga O O O Ga Sc O O O O Sc O Sc O", "tags": "01110110100100100000110011110000010110001101001101000110001101001101100012212112121121211212222111121122221221122221211121122112121112212211212211111111111111111111", "positions_angstrom": [[3.617, 1.126, 7.558], [5.714, 9.528, 16.053], [7.686, 2.965, 10.985], [8.15, 1.47, 10.464], [2.63, 7.328, 5.731], [7.637, 9.019, 13.882], [0.998, 9.343, 13.129], [6.095, 4.151, 5.968], [0.141, 0.204, 12.932], [1.507, 3.139, 6.354], [9.418, 0.23, 6.185], [0.383, 5.772, 10.899], [2.141, 4.634, 6.115], [0.182, 6.115, 6.177], [6.191, 3.056, 10.34], [10.441, 2.784, 6.022], [6.279, 2.517, 6.159], [1.749, 6.162, 6.507], [7.219, 9.412, 7.037], [8.988, 1.961, 8.108], [1.616, 8.11, 10.025], [9.872, 2.536, 12.701], [2.459, 2.173, 5.457], [8.832, 9.543, 7.138], [7.539, 1.1, 17.942], [4.423, 8.546, 11.191], [0.066, 1.036, 10.333], [3.829, 8.063, 13.946], [9.32, 8.074, 6.742], [2.61, 7.685, 8.827], [4.846, 8.746, 6.498], [6.202, 2.205, 7.758], [6.778, 5.261, 6.959], [0.26, 1.477, 11.887], [9.443, 6.507, 7.113], [1.31, 9.077, 14.65], [8.479, 6.653, 11.099], [1.699, 2.822, 7.949], [9.465, 6.393, 8.745], [7.808, 2.2, 5.707], [1.142, 7.198, 11.271], [5.942, 6.496, 10.964], [3.26, 8.761, 6.275], [8.785, 4.12, 10.367], [5.09, 1.649, 5.442], [9.194, 1.832, 6.483], [3.099, 1.425, 9.942], [3.432, 8.258, 12.44], [9.324, 9.931, 8.636], [7.212, 8.449, 12.404], [3.969, 6.852, 9.141], [2.619, 8.9, 7.752], [6.53, 4.688, 8.459], [5.758, 0.603, 15.662], [7.153, 6.883, 12.0], [3.077, 2.262, 8.585], [6.088, 8.315, 7.404], [6.265, 6.781, 6.914], [9.324, 5.658, 10.202], [2.438, 9.627, 12.326], [3.602, 1.123, 5.927], [7.004, 5.962, 13.274], [8.343, 5.433, 6.614], [1.749, 6.509, 8.115], [4.502, 1.443, 12.873], [0.283, 8.126, 12.287], [5.746, 3.326, 8.836], [9.236, 0.932, 9.366], [5.105, 7.539, 10.107], [5.972, 8.356, 9.037], [3.092, 10.142, 5.424], [4.138, 3.494, 8.685], [1.694, 2.216, 12.042], [0.796, 7.882, 21.333], [0.845, 9.633, 23.287], [4.652, 9.361, 19.25], [2.211, 9.631, 21.812], [2.016, 8.344, 17.565], [6.18, 6.532, 17.436], [7.46, 2.624, 21.831], [0.695, 8.044, 19.068], [6.048, 0.879, 21.342], [8.246, 6.078, 17.644], [6.793, 2.662, 19.776], [10.051, 4.376, 22.923], [9.456, 7.67, 17.956], [8.903, 9.629, 23.353], [0.734, 4.272, 19.108], [7.422, 6.109, 19.643], [8.571, 4.374, 21.544], [8.705, 2.92, 15.408], [7.46, 6.126, 21.831], [3.646, 9.629, 23.347], [8.905, 6.129, 23.353], [2.21, 2.63, 21.81], [7.15, 4.16, 17.576], [5.845, 7.784, 19.198], [4.482, 1.19, 18.29], [9.705, 5.262, 13.486], [7.463, 9.626, 21.826], [6.613, 9.164, 17.352], [7.278, 9.529, 19.722], [6.09, 2.625, 23.303], [6.044, 4.374, 21.344], [2.209, 6.131, 21.812], [3.326, 7.882, 21.528], [8.409, 5.799, 15.674], [8.574, 7.876, 21.539], [10.05, 7.878, 22.922], [5.944, 4.577, 19.286], [4.772, 6.206, 19.65], [6.045, 7.87, 21.344], [8.904, 2.624, 23.356], [10.052, 0.878, 22.922], [6.09, 6.123, 23.303], [2.64, 7.888, 15.643], [0.794, 4.38, 21.331], [6.109, 0.706, 19.269], [9.597, 4.67, 18.06], [9.525, 0.646, 16.514], [0.847, 2.631, 23.288], [3.179, 2.519, 17.622], [1.998, 9.638, 19.73], [4.793, 4.379, 22.925], [6.089, 9.627, 23.294], [5.112, 2.091, 14.61], [1.342, 6.148, 19.504], [3.328, 0.879, 21.526], [10.041, 9.841, 19.126], [4.793, 7.878, 22.925], [4.517, 4.03, 17.936], [6.354, 8.686, 14.832], [0.782, 0.868, 19.231], [3.324, 4.383, 21.529], [0.846, 6.129, 23.289], [7.88, 4.376, 14.115], [0.799, 0.884, 21.331], [4.794, 0.878, 22.923], [7.913, 0.108, 13.864], [2.071, 2.679, 19.598], [8.576, 0.877, 21.536], [8.598, 2.695, 17.456], [3.647, 2.63, 23.339], [3.647, 6.132, 23.344], [6.02, 3.874, 14.934], [3.243, 9.82, 18.145], [1.683, 4.015, 17.311], [9.752, 6.695, 14.724], [9.343, 1.139, 14.644], [9.002, 8.32, 14.434], [3.244, 1.322, 11.688], [0.924, 6.572, 15.502], [10.037, 2.398, 18.895], [3.461, 6.0, 15.917], [1.892, 4.973, 15.747], [5.233, 5.123, 16.38], [1.773, 4.099, 14.204], [2.027, 0.749, 17.647], [7.435, 3.19, 12.545], [2.532, 6.891, 12.053], [0.674, 4.16, 12.742], [4.145, 9.166, 16.43], [8.566, 9.802, 17.77], [3.601, 2.551, 15.686]]}, "run_times": ["melt and quench of 2 cells with the learned potential PET-MAD, 64 runs (164 atoms): 2,582 to 6,351 s each on 4 vCPUs (AMD EPYC, Intel Xeon).", "r²SCAN relaxation, 127 runs (164 atoms): 113 to 1,102 s each on 16 vCPUs (AMD EPYC, Intel Xeon).", "HSE06 single point, 4 runs (164 atoms): 692 to 893 s each on 16 vCPUs (AMD EPYC, Intel Xeon)."]}